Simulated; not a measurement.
{"formula": "Cs2Li2TiS4", "space_group": "P4_2/mcm", "property": "band gap under pressure", "method": {"name": "r²SCAN+rVV10, from cells of slightly less and more volume with the shape and atoms relaxed, at 0 K", "program": "dft", "known_error": "In our tests of r²SCAN on nine mostly stiff crystals without moments, the gap's dE/d ln V was on average 1.0 eV from the measured one and its dE/dP 7 meV per GPa, though a soft crystal's error per GPa can be many times that."}, "notes": ["The remaining notes are on the crystal's structure and ground state.", "The gap in r²SCAN+rVV10 is typically 20 to 30% too narrow, by our tests."], "caution": "Some of these results are doubtful; see the notes after them.", "values": {"gap_slope_with_pressure_meV_per_GPa": -48.1, "gap_slope_with_log_volume_eV": 1.13, "least_direct_gap_slope_with_log_volume_eV": 0.51, "hydrostatic_bulk_modulus_GPa": 23.5}, "structure": {"cell": {"a": 5.978, "c": 13.423}, "sites": [["Cs", "4i", 0.27, 0.27, 0], ["Li", "4e", 0, 0.5, 0.25], ["Ti", "2b", 0, 0, 0.25], ["S", "8o", 0.222, 0.222, 0.3435]], "relaxed_in": "r²SCAN+rVV10", "starting_structure": "a guess, made by putting other elements into another crystal's structure, and relaxing or resizing it with learned potentials"}, "ground_state": {"method": "r²SCAN+rVV10", "program": "dft", "energy_above_hull_meV_per_atom": 0, "band_gap_eV": 2.62, "magnetic_order": "none"}, "notes_on_the_results": {"notes": ["With 2% less and more volume (steps of 0.02 in ln V), and the shape and atoms relaxed, the pressure changes by +0.50 and −0.44 GPa, which is a bulk modulus of 23.5 GPa. Each 1% of volume changes a by 0.29% and c by 0.42%.", "The r²SCAN+rVV10 gap changes by −23 meV when squeezed and by +22 meV when stretched, so dE/d ln V is 1.13 eV and dE/dP is −48.1 meV per GPa.", "The least direct gap changes by −10 meV when squeezed and by +11 meV when stretched, so its dE/d ln V is 0.51 eV and its dE/dP is −21.9 meV per GPa.", "A slope of under 1 eV in the volume is within the method's error, so even its sign is unsure."]}, "run_times": {"this_property": ["r²SCAN+rVV10 relaxation in a fixed cell, 5 runs (18 atoms, 100 k-points): from 8 s to 21 s (both of those: 3 steps) on 16 vCPUs, summing to 72 s.", "r²SCAN+rVV10 single point with band energies, 3 runs (18 atoms, 18 k-points, bands at 46 k-points): 9 to 12 s each on 16 vCPUs (Intel Xeon), summing to 31 s.", "Together these used 27 vCPU-minutes."]}}